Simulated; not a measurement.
{"formula": "C2H6Cl3O2Ta", "space_group": "P-1", "property": "electric field gradients and quadrupole couplings", "method": {"name": "r²SCAN+rVV10", "program": "dft", "known_error": "In our tests on 74 crystals, 83 quadrupole couplings of various elements lay typically 10% from the measured ones, and within 25% four times in five, though small ones can be far off."}, "notes": ["The gradients are for atoms at rest. Vzz is the tensor's principal value of largest size. A coupling is the size of eQVzz/h, for the isotope's tabulated quadrupole moment Q (Stone, IAEA, INDC(NDS)-0833, 2021). A site's number counts its element's sites in the structure's order.", "Spin–orbit coupling is left out, which can move the gradients at and beside Ta. In our tests it moved some heavy elements' by next to nothing, and Bi's in Bi₂Se₃ by over half.", "Our tests had no ²H. Where water or a CH₃, NH₃ or NH₄ group turns, a measured coupling is an average, and can be far smaller.", "The remaining notes are on the crystal's structure and ground state.", "In a crystal of molecules, the gap in r²SCAN+rVV10 was typically 35 to 45% narrower than by G₀W₀ in our tests."], "values": {"sites": {"Ta1": {"Vzz_1e21_V_per_m2": -19.5, "asymmetry": 0.27, "isotope": "181Ta", "quadrupole_coupling_size_MHz": 1492, "highest_NQR_line_MHz": 317}, "Ta2": {"Vzz_1e21_V_per_m2": -17.8, "asymmetry": 0.32, "isotope": "181Ta", "quadrupole_coupling_size_MHz": 1366, "highest_NQR_line_MHz": 290}, "H1": {"Vzz_1e21_V_per_m2": 2.74, "asymmetry": 0.09, "isotope": "2H", "quadrupole_coupling_size_MHz": 0.189, "highest_NQR_line_MHz": 0.147}, "H2": {"Vzz_1e21_V_per_m2": 2.68, "asymmetry": 0.1, "isotope": "2H", "quadrupole_coupling_size_MHz": 0.185, "highest_NQR_line_MHz": 0.144}, "H3": {"Vzz_1e21_V_per_m2": 2.68, "asymmetry": 0.09, "isotope": "2H", "quadrupole_coupling_size_MHz": 0.185, "highest_NQR_line_MHz": 0.143}, "H4": {"Vzz_1e21_V_per_m2": 2.72, "asymmetry": 0.1, "isotope": "2H", "quadrupole_coupling_size_MHz": 0.188, "highest_NQR_line_MHz": 0.146}, "H5": {"Vzz_1e21_V_per_m2": 2.69, "asymmetry": 0.09, "isotope": "2H", "quadrupole_coupling_size_MHz": 0.186, "highest_NQR_line_MHz": 0.144}, "H6": {"Vzz_1e21_V_per_m2": 2.68, "asymmetry": 0.1, "isotope": "2H", "quadrupole_coupling_size_MHz": 0.185, "highest_NQR_line_MHz": 0.143}, "H7": {"Vzz_1e21_V_per_m2": 2.75, "asymmetry": 0.09, "isotope": "2H", "quadrupole_coupling_size_MHz": 0.19, "highest_NQR_line_MHz": 0.147}, "H8": {"Vzz_1e21_V_per_m2": 2.65, "asymmetry": 0.1, "isotope": "2H", "quadrupole_coupling_size_MHz": 0.183, "highest_NQR_line_MHz": 0.142}, "H9": {"Vzz_1e21_V_per_m2": 2.72, "asymmetry": 0.11, "isotope": "2H", "quadrupole_coupling_size_MHz": 0.188, "highest_NQR_line_MHz": 0.146}, "H10": {"Vzz_1e21_V_per_m2": 2.69, "asymmetry": 0.1, "isotope": "2H", "quadrupole_coupling_size_MHz": 0.186, "highest_NQR_line_MHz": 0.144}, "H11": {"Vzz_1e21_V_per_m2": 2.72, "asymmetry": 0.1, "isotope": "2H", "quadrupole_coupling_size_MHz": 0.188, "highest_NQR_line_MHz": 0.145}, "H12": {"Vzz_1e21_V_per_m2": 2.73, "asymmetry": 0.1, "isotope": "2H", "quadrupole_coupling_size_MHz": 0.189, "highest_NQR_line_MHz": 0.146}, "C1": {"Vzz_1e21_V_per_m2": 5.56, "asymmetry": 0.09}, "C2": {"Vzz_1e21_V_per_m2": 5.36, "asymmetry": 0.06}, "C3": {"Vzz_1e21_V_per_m2": 5.57, "asymmetry": 0.06}, "C4": {"Vzz_1e21_V_per_m2": 5.32, "asymmetry": 0.02}, "O1": {"Vzz_1e21_V_per_m2": 12.5, "asymmetry": 0.46, "isotope": "17O", "quadrupole_coupling_size_MHz": 7.72, "highest_NQR_line_MHz": 2.23}, "O2": {"Vzz_1e21_V_per_m2": 12.0, "asymmetry": 0.19, "isotope": "17O", "quadrupole_coupling_size_MHz": 7.41, "highest_NQR_line_MHz": 2.21}, "O3": {"Vzz_1e21_V_per_m2": 11.8, "asymmetry": 0.25, "isotope": "17O", "quadrupole_coupling_size_MHz": 7.31, "highest_NQR_line_MHz": 2.17}, "O4": {"Vzz_1e21_V_per_m2": 12.6, "asymmetry": 0.44, "isotope": "17O", "quadrupole_coupling_size_MHz": 7.78, "highest_NQR_line_MHz": 2.25}, "Cl1": {"Vzz_1e21_V_per_m2": 8.71, "asymmetry": 0.31, "Vzz_axis": "towards a neighbouring Ta", "isotope": "35Cl", "quadrupole_coupling_size_MHz": 17.2, "highest_NQR_line_MHz": 8.74}, "Cl2": {"Vzz_1e21_V_per_m2": 8.16, "asymmetry": 0.14, "Vzz_axis": "towards a neighbouring Ta", "isotope": "35Cl", "quadrupole_coupling_size_MHz": 16.1, "highest_NQR_line_MHz": 8.08}, "Cl3": {"Vzz_1e21_V_per_m2": 8.96, "asymmetry": 0.19, "Vzz_axis": "towards a neighbouring Ta", "isotope": "35Cl", "quadrupole_coupling_size_MHz": 17.7, "highest_NQR_line_MHz": 8.9}, "Cl4": {"Vzz_1e21_V_per_m2": 8.23, "asymmetry": 0.46, "Vzz_axis": "towards a neighbouring Ta", "isotope": "35Cl", "quadrupole_coupling_size_MHz": 16.3, "highest_NQR_line_MHz": 8.41}, "Cl5": {"Vzz_1e21_V_per_m2": 8.21, "asymmetry": 0.34, "Vzz_axis": "towards a neighbouring Ta", "isotope": "35Cl", "quadrupole_coupling_size_MHz": 16.2, "highest_NQR_line_MHz": 8.27}, "Cl6": {"Vzz_1e21_V_per_m2": 8.89, "asymmetry": 0.16, "Vzz_axis": "towards a neighbouring Ta", "isotope": "35Cl", "quadrupole_coupling_size_MHz": 17.6, "highest_NQR_line_MHz": 8.82}}}, "structure": {"cell": {"a": 8.13, "b": 8.972, "c": 10.435, "alpha": 76.77, "beta": 89.62, "gamma": 84.45}, "sites": [["Ta", "2i", 0.0462, 0.3034, 0.0297], ["Ta", "2i", 0.4422, 0.6938, 0.4482], ["H", "2i", 0.0399, 0.4033, 0.3166], ["H", "2i", 0.0049, 0.8769, 0.6253], ["H", "2i", 0.0881, 0.9612, 0.3185], ["H", "2i", 0.1, 0.4277, 0.7268], ["H", "2i", 0.1641, 0.6079, 0.7418], ["H", "2i", 0.2148, 0.0947, 0.3628], ["H", "2i", 0.3254, 0.4051, 0.2823], ["H", "2i", 0.3983, 0.0785, 0.8331], ["H", "2i", 0.3837, 0.5894, 0.2016], ["H", "2i", 0.4067, 0.9136, 0.0897], ["H", "2i", 0.4278, 0.0526, 0.1854], ["H", "2i", 0.4745, 0.5777, 0.7881], ["C", "2i", 0.0606, 0.5376, 0.7499], ["C", "2i", 0.0969, 0.0815, 0.3191], ["C", "2i", 0.4275, 0.477, 0.2618], ["C", "2i", 0.4673, 0.9362, 0.1754], ["O", "2i", 0.0012, 0.5116, 0.8839], ["O", "2i", 0.0862, 0.1687, 0.188], ["O", "2i", 0.4206, 0.8305, 0.2888], ["O", "2i", 0.4926, 0.494, 0.3861], ["Cl", "2i", 0.0631, 0.1521, 0.875], ["Cl", "2i", 0.162, 0.6475, 0.448], ["Cl", "2i", 0.24, 0.7254, 0.9568], ["Cl", "2i", 0.2756, 0.2644, 0.5512], ["Cl", "2i", 0.3284, 0.339, -0.0009], ["Cl", "2i", 0.3819, 0.85, 0.5966]], "relaxed_in": "r²SCAN+rVV10", "starting_structure": "a measured one from the Crystallography Open Database"}, "ground_state": {"method": "r²SCAN+rVV10", "program": "dft", "energy_above_hull_meV_per_atom": 103, "magnetic_order": "none"}, "notes_on_the_results": {"notes": ["By Löwdin's projections, Cl1's p orbital along the axis of Vzz holds 1.69 electrons, and the two across it 1.85 each on average; Cl3's p orbital along the axis of Vzz holds 1.70 electrons, and the two across it 1.86 each on average; Cl6's p orbital along the axis of Vzz holds 1.69 electrons, and the two across it 1.85 each on average. These counts move charge from anions to cations, so they compare only between sites with like neighbours, and to about 0.03 electron. In our tests an imbalance of under 0.2 electron followed the gradient poorly."]}, "run_times": {"this_property": ["r²SCAN+rVV10 single point with electric field gradients (56 atoms, 60 k-points): 24 s on 16 vCPUs (AMD EPYC).", "r²SCAN+rVV10 single point (56 atoms, 60 k-points): 62 s on 16 vCPUs (Intel Xeon).", "Together these used 23 vCPU-minutes."]}}